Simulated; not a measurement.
{"title": "Selective deposition: binding and first reactions of SiHCl₃ [trichlorosilane] on Si₀.₅Ge₀.₅(100)-(2×1), with one Cl on each dimer atom", "notation": "A star marks what is bound to the surface.", "series": [{"series": "Selective deposition: SiHCl₃ [trichlorosilane] on each surface", "what_changes": "the surface"}, {"series": "Selective deposition: each precursor on Si₀.₅Ge₀.₅(100)-(2×1), with one Cl on each dimer atom", "what_changes": "the precursor"}], "method": {"slab": "The slab was cut from the bulk crystal, with 7 atomic layers and an H-capped back. The lowest 2 layers and their H are held. For this record DFT relaxed all but the 32 held atoms of the slab's 80 (Ge₂₈Si₂₈H₁₆Cl₈), in a periodic cell of 11.07 by 11.07 Å at 90° (1.22 nm²) that is 30 Å high.", "dft": "Plane-wave PAW DFT, with a cutoff of 510 eV (around which the plane waves fade out), a 2×2 mesh of k-points shifted from Γ by 0.5 and 0.5 of a step, Gaussian smearing of 0.01 eV and a dipole correction. Each gas is one molecule in a box, at the same cutoff. Structures were converged on r²SCAN+rVV10's own forces, to 0.03 eV/Å unless a doubt says otherwise, by our optimiser, in which a learned potential only chooses the next point. Each energy is then a single point with a search for lower electronic states, magnetic ones included. The values in HSE06-D3(BJ), optB88-vdW, rev-vdW-DF2 and ωB97M-V are such single points on r²SCAN+rVV10's structures, and not those methods' own minima or saddles.", "search_for_poses": "Poses of the whole molecule were proposed by the learned potential PET-MAD-S 1.6.0 and another learned potential, from 208 starts and by brief heating. DFT relaxed 6 of the lowest. The bound state is the lowest that stayed whole, of those and of the reactions' own starts, and a lower one may exist.", "search_for_reactions": "The sorts of reaction were chosen by rule, from the molecule's groups and the face's sites. Each was searched with the potential PET-MAD (PET-MAD-S 1.6, learned from r²SCAN without spin), with D3(BJ) added, from many docked starts at a few sites of each kind and from the lowest poses, by climbing from half-made bonds and by driving them. A second search with a learned potential proposed further paths. DFT followed the likeliest paths of the likeliest sorts, going by their tops and by how firmly their products are held. A product is its own path's, and a lower one may lie at another site. A saddle has a negative curvature in DFT, and was followed down on both sides. No barrier was searched for between the gas, the bound state and a path's own start. A lower path, or another reaction altogether, may exist.", "warnings": "The optimiser's points go through the program's interface for dynamics, which can warn of a trajectory's energy whenever the search jumps to an unrelated structure. A real change of electronic state at a given structure shows against its single point, and is then listed as a doubt.", "states": "All of these are r²SCAN+rVV10's, unless a key names another method. An atom's number is its place in the cell, and a bonded neighbour is any atom within about 1.3 times the sum of the covalent radii, which at a saddle can be a mere contact. Energies count from the surface before the step, with any arriving gas far away. An imaginary wavenumber is from DFT's curvature along a direction that the optimiser's model gave, so its size is a lower limit. Bader's charges are left out where their basins were doubtful, and on a slab with covalent bonds between like atoms, where their signs can mislead. Löwdin's are on another scale, and are too positive by the electrons that their orbitals miss, as their mean shows. A slab's gap and edges are those of the whole thin slab at its k-points, surface states and underside included, so they aren't the material's own. Those points omit Γ, so they can overstate even the slab's gap, and serve only to compare states. Where a molecule has no bound empty level, its LUMO is a state of its box. The dipole is the whole cell's, and is positive where its positive end is on top. Lists of vibrations hold the other atoms still, and so can give a smaller imaginary one. Positions are those of the molecule and the atoms that hold it, with the vacuum along +z."}, "known_errors": ["This method's transition states missed our check against measurements: r²SCAN+rVV10 put 18 of 19, mostly of small molecules on silicon and metals, lower against the gas than experiments do, and was off by 0.38 eV on average (76% of their mean size, or 3.7 decades in a rate at 250 °C), and rev-vdW-DF2 by 0.30 eV (59%). A second check judged r²SCAN+rVV10's mean errors by pass marks that we fixed beforehand. Its measurements are mostly of small molecules, and its desorptions mostly of weakly bound ones, near 200 K. The 55 free-energy barriers to desorption from metals were 22% off, mostly too high, which passes, but is no better than guessing one value for all (rev-vdW-DF2 was 30% off, mostly too low, and misses). Without Au and Ag r²SCAN+rVV10's error is 32%, which would miss. The 31 on bare oxides and graphite were 18% off, which passes (rev-vdW-DF2 was 29% off, and misses). The 20 prefactors of desorption were 1.5 decades off, mostly too high, which only just passes, but is no better than guessing one value for all. The 16 free-energy barriers to a first reaction on metals were 26% off, mostly too low, which misses (rev-vdW-DF2 was 26% off, mostly too low, and misses). The 14 free-energy barriers to a layer's decomposition on metals were 51% off, mostly too high, which misses, and is no better than guessing one value for all (rev-vdW-DF2 was 50% off, and misses). The worst was four times too high, in a perfect layer that left its fragments no free site, and 3 more layers gave no value. The 10 chances that a precursor reacts at a collision were 4.2 decades off, too high in 8, which misses, and is no better than guessing one value for all (rev-vdW-DF2 was 4.0 decades off, too high in 8, and misses). About half of those references are our estimates from the dose that saturates a face, whereas the calculation is for its best site. The 12 chances that H₂ or CH₄ reacts at a collision with a metal were 1.6 decades off, too high in 12, which passes (rev-vdW-DF2 was 1.0 decades off, too high in 10, and passes). The 43 full layers' densities were 27% off, which misses. On metals the outcome was right for 42 of 43 molecules that react on heating, and 18 of 27 that leave whole, which misses. Another 5 of its slowest cases hadn't ended. No rate was checked for a precursor of Mo, Ru or Hf, on a native oxide, or for any precursor on a layer.", "In r²SCAN+rVV10, 39 bound states moved by 0.02 eV on average (1% of the binding), and by 0.2 eV at most. The tops of 34 fastest reactions moved by 0.11 eV (11% of the barrier): four were lower by 0.1 to 0.5 eV, and three were higher, the worst by 0.8 and 1.2 eV. Once a slower reaction's top fell by 0.5 eV, which made it the fastest. Both searches share their potentials and their rules for sites, so they can miss the same path.", "Outside the rates, energies are electronic ones, extrapolated to no smearing, with no zero-point, thermal or entropy terms and no spin–orbit coupling. They hold for this slab and coverage, and the slab's size wasn't varied for this case.", "The face is one ideal slab, without steps, defects or impurities other than any that its description names, and it carries one such molecule in each cell.", "These are calculated steps on ideal slabs, and no forecast of whether or where a film grows, even where the methods agree. A rule that we built on such steps called 22 of 50 published cases of selective deposition rightly (44%), where always saying “no selectivity” gets 25."], "doubts": ["The alloy is one random arrangement, with each layer half Ge and every dimer Si–Ge, whereas Ge gathers at a real face."], "binding": {"value": {"quantity": "adsorption energy, which is negative where it binds. With its sign turned it's the barrier to desorption, if none lies in the way of adsorption", "eV": {"r²SCAN+rVV10": -0.28, "HSE06-D3(BJ)": -0.36, "optB88-vdW": -0.37, "rev-vdW-DF2": -0.25, "ωB97M-V": -0.32}, "agreement": "The slab's 5 methods with dispersion agree on the sign, and span 0.12 eV, or 43% of r²SCAN+rVV10's value."}, "relaxed_poses_above_the_lowest_in_r²SCAN+rVV10_eV": "0.00, 0.00, 0.00, 0.01, 0.01, 0.02. These are the relaxations' own energies, before any search for a lower magnetic state.", "held_by": "no bond or hydrogen bond, going by distances", "shortest_distances_Å": {"its Si to the face's Cl": 3.69}, "states": {"the surface alone": {"bonded_neighbours_Å": {"Cl73": "Si49 2.05", "Cl80": "Ge56 2.16"}, "loewdin_charges_e": {"Cl73": -0.17, "Cl80": -0.22, "mean of all atoms": 0.04}, "gap_eV": {"r²SCAN+rVV10": 1.48, "HSE06-D3(BJ)": 1.89}, "band_edges_from_the_vacuum_eV": {"r²SCAN+rVV10": {"highest_filled": -6.31, "lowest_empty": -4.83}, "HSE06-D3(BJ)": {"highest_filled": -6.61, "lowest_empty": -4.71}}, "dipole_e_Å": -0.9}, "the free molecule": {"bonded_neighbours_Å": {"Si81": "H82 1.47, Cl83 2.03, Cl84 2.03, Cl85 2.03", "Cl83": "Si81 2.03"}, "loewdin_charges_e": {"Si81": 1.09, "Cl83": -0.22, "mean of all atoms": 0.07}, "homo_lumo_gap_eV": {"r²SCAN+rVV10": 7.45, "HSE06-D3(BJ)": 8.21}}, "the bound molecule": {"bonded_neighbours_Å": {"Cl73": "Si49 2.05", "Cl80": "Ge56 2.17", "Si81": "H82 1.46, Cl84 2.03, Cl85 2.03, Cl83 2.03", "Cl83": "Si81 2.03"}, "loewdin_charges_e": {"Cl73": -0.17, "Cl80": -0.21, "Si81": 1.07, "Cl83": -0.22, "mean of all atoms": 0.04}, "gap_eV": {"r²SCAN+rVV10": 1.48, "HSE06-D3(BJ)": 1.89}, "dipole_e_Å": -1.06}}, "vibrations": {"method": "r²SCAN+rVV10, harmonic, with imaginary wavenumbers written as negative", "moving_atoms": "HCl3Si", "zero_point_energy_less_the_reactants_eV": 0.01, "wavenumbers_per_cm": [2327, 805, 798, 592, 588, 486, 249, 176, 174, 58, 55, 34, 23, 18, 10]}, "positions_Å": "Si49 6.04 5.10 15.12; Ge56 3.26 2.18 15.11; Cl73 5.55 5.65 17.03; Cl80 2.64 2.69 17.12; Si81 5.20 2.86 19.77; H82 5.47 2.79 18.33; Cl83 4.02 4.46 20.17; Cl84 6.97 3.05 20.76; Cl85 4.27 1.16 20.37"}, "reactions": [{"sort": "a swap of its H for the face's Cl", "equation": "Cl* + SiHCl₃ → H* + SiCl₄", "reacting_bonds": {"where_the_path's_search_began": "in place of a Cl atom bonded to one Ge", "bonds_to_form": ["Si81–Cl76", "H82–Ge52"], "bonds_to_break": ["Si81–H82"], "bonds_free_to_break_or_stay": ["Cl76–Ge52"]}, "outcome": "One saddle was found on the path.", "clusters": "A value “on a cluster” is the slab's in ωB97M-V, plus the named method's less ωB97M-V's on H10Cl4Ge3Si2, which is cut from each structure around the reacting atoms, with H on its 9 cut bonds. A gas is its own cluster. Those runs are the DFT code's, all-electron and scalar-relativistic, with the functionals in x2c-TZVPPall with added diffuse functions, and with no counterpoise correction. CCSD(T) is on restricted Hartree–Fock orbitals, with a frozen core and frozen natural orbitals, in x2c-TZVPPall, and MP2 adds the step to x2c-QZVPPall with diffuse functions, without extrapolating. Whatever the cluster leaves out, such as most of a molecule's binding by dispersion, stays the hybrid's. As a test of the cut, the change from r²SCAN+rVV10 to ωB97M-V in the barrier differs by 0.02 eV between cluster and slab, or 1% of that value.", "values": [{"quantity": "barrier, from the bound molecule to the highest saddle", "eV": {"r²SCAN+rVV10": 1.75, "HSE06-D3(BJ)": 1.75, "optB88-vdW": 1.68, "rev-vdW-DF2": 1.66, "ωB97M-V": 1.94}, "agreement": "The slab's 5 methods with dispersion span 0.28 eV, or 16% of r²SCAN+rVV10's value."}, {"quantity": "energy of the highest saddle, from the reactants apart", "eV": {"r²SCAN+rVV10": 1.47, "CCSD(T) on a cluster": 1.68, "HSE06-D3(BJ)": 1.39, "optB88-vdW": 1.3, "rev-vdW-DF2": 1.41, "ωB97M-V": 1.61}, "agreement": "The slab's 5 methods with dispersion agree on the sign, and span 0.31 eV, or 21% of r²SCAN+rVV10's value."}, {"quantity": "reaction energy with all the products on the surface, from the reactants apart", "eV": {"r²SCAN+rVV10": -0.54, "CCSD(T) on a cluster": -0.62, "HSE06-D3(BJ)": -0.59, "optB88-vdW": -0.54, "rev-vdW-DF2": -0.45, "ωB97M-V": -0.62}, "agreement": "The slab's 5 methods with dispersion agree on the sign, and span 0.17 eV, or 31% of r²SCAN+rVV10's value."}, {"quantity": "reaction energy with the by-product in the gas, from the reactants apart", "eV": {"r²SCAN+rVV10": -0.21, "CCSD(T) on a cluster": -0.24, "HSE06-D3(BJ)": -0.15, "optB88-vdW": -0.09, "rev-vdW-DF2": -0.14, "ωB97M-V": -0.24}, "agreement": "The slab's 5 methods with dispersion agree on the sign, and span 0.15 eV, or 71% of r²SCAN+rVV10's value."}, {"quantity": "desorption energy of the by-product, which includes the surface's relaxation afterwards, with no barrier searched for", "eV": {"r²SCAN+rVV10": 0.33, "CCSD(T) on a cluster": 0.38, "HSE06-D3(BJ)": 0.44, "optB88-vdW": 0.45, "rev-vdW-DF2": 0.31, "ωB97M-V": 0.38}, "agreement": "The slab's 5 methods with dispersion agree on the sign, and span 0.14 eV, or 42% of r²SCAN+rVV10's value."}], "states": [{"state": "the path's start", "is": "a minimum", "energy_eV": -0.27, "lengths_Å": {"Si81–Cl76": 3.7, "H82–Ge52": 4.01, "Si81–H82": 1.46, "Cl76–Ge52": 2.16}, "bonded_neighbours_Å": {"Ge52": "Cl76 2.16, Ge44 2.44, Ge45 2.45, Si49 2.47", "Cl76": "Ge52 2.16", "Si81": "H82 1.46, Cl84 2.03, Cl85 2.03, Cl83 2.03", "H82": "Si81 1.46"}, "loewdin_charges_e": {"Ge52": 0.29, "Cl76": -0.21, "Si81": 1.07, "H82": -0.1, "mean of all atoms": 0.04}, "gap_eV": {"r²SCAN+rVV10": 1.48, "HSE06-D3(BJ)": 1.89}, "dipole_e_Å": -1.06}, {"state": "the saddle", "is": "a saddle", "energy_eV": 1.47, "lengths_Å": {"Si81–Cl76": 2.32, "H82–Ge52": 1.75, "Si81–H82": 1.66, "Cl76–Ge52": 2.61}, "angles_deg": {"H82–Si81–Cl76": 76, "Ge52–Cl76–Si81": 80, "Si81–H82–Ge52": 137, "Cl76–Ge52–H82": 66}, "imaginary_wavenumber_per_cm": 165, "bonded_neighbours_Å": {"Ge52": "H82 1.75, Ge44 2.44, Ge45 2.48, Si49 2.49, Cl76 2.61", "Cl76": "Si81 2.32, Ge52 2.61", "Si81": "H82 1.66, Cl85 2.03, Cl83 2.05, Cl84 2.08, Cl76 2.32", "H82": "Si81 1.66, Ge52 1.75"}, "loewdin_charges_e": {"Ge52": 0.26, "Cl76": -0.27, "Si81": 1.09, "H82": -0.12, "mean of all atoms": 0.04}, "gap_eV": {"r²SCAN+rVV10": 1.37, "HSE06-D3(BJ)": 1.81}, "dipole_e_Å": -1.02}, {"state": "the path's end", "is": "a minimum", "energy_eV": -0.54, "lengths_Å": {"Si81–Cl76": 2.03, "H82–Ge52": 1.53, "Si81–H82": 3.43, "Cl76–Ge52": 4.57}, "bonded_neighbours_Å": {"Ge52": "H82 1.53, Ge44 2.44, Ge45 2.45, Si49 2.46", "Cl76": "Si81 2.03", "Si81": "Cl85 2.02, Cl83 2.02, Cl84 2.02, Cl76 2.03", "H82": "Ge52 1.53"}, "loewdin_charges_e": {"Ge52": 0.09, "Cl76": -0.2, "Si81": 1.17, "H82": 0.01, "mean of all atoms": 0.04}, "gap_eV": {"r²SCAN+rVV10": 1.5, "HSE06-D3(BJ)": 1.92}, "dipole_e_Å": -0.76}, {"state": "the surface after the step", "is": "a minimum", "lengths_Å": {"H82–Ge52": 1.53}, "bonded_neighbours_Å": {"Ge52": "H82 1.53, Ge44 2.44, Ge45 2.45, Si49 2.45", "H82": "Ge52 1.53"}, "loewdin_charges_e": {"Ge52": 0.09, "H82": 0.02, "mean of all atoms": 0.04}, "gap_eV": {"r²SCAN+rVV10": 1.51, "HSE06-D3(BJ)": 1.92}, "band_edges_from_the_vacuum_eV": {"r²SCAN+rVV10": {"highest_filled": -6.19, "lowest_empty": -4.68}, "HSE06-D3(BJ)": {"highest_filled": -6.48, "lowest_empty": -4.56}}, "dipole_e_Å": -0.8}, {"state": "the leaving gas", "is": "a molecule of SiCl₄", "lengths_Å": {"Si81–Cl76": 2.02}, "bonded_neighbours_Å": {"Cl76": "Si81 2.02", "Si81": "Cl76 2.02, Cl84 2.02, Cl83 2.02, Cl85 2.02"}, "loewdin_charges_e": {"Cl76": -0.2, "Si81": 1.19, "mean of all atoms": 0.08}, "homo_lumo_gap_eV": {"r²SCAN+rVV10": 7.08, "HSE06-D3(BJ)": 7.89}}], "vibrations_at_its_top": {"method": "r²SCAN+rVV10, harmonic, with imaginary wavenumbers written as negative", "moving_atoms": "HCl4GeSi", "zero_point_energy_less_the_reactants_eV": -0.03, "wavenumbers_per_cm": [1415, 1225, 634, 572, 520, 459, 276, 258, 226, 214, 198, 184, 173, 141, 103, 67, 67, 44, 40, 17, -160]}, "positions_Å": {"the saddle": "Ge44 6.82 1.41 13.93; Ge45 9.63 4.23 13.87; Si49 6.00 5.16 15.10; Ge52 7.70 3.34 15.15; Cl76 9.49 2.21 16.68; Si81 7.85 2.66 18.25; H82 7.17 3.10 16.80; Cl83 8.55 1.11 19.39; Cl84 5.85 2.59 18.83; Cl85 8.55 4.45 18.90", "the surface after the step": "Ge44 6.85 1.44 13.93; Ge45 9.63 4.22 13.86; Si49 6.06 5.07 15.12; Ge52 7.78 3.32 15.19; H82 8.18 2.98 16.62"}}, {"sort": "scission of its Si–Cl bond", "equation": "SiHCl₃ → SiHCl₂* + Cl*, opening one of the face's Si–Ge bonds", "reacting_bonds": {"where_the_path's_search_began": "with the molecule's Si brought to a Ge atom bonded to one Cl and three Si, and its Cl to a Si atom bonded to one Cl and three Ge, across the bond between those", "bonds_to_form": ["Si81–Ge50", "Cl83–Si53"], "bonds_to_break": ["Si81–Cl83", "Ge50–Si53"]}, "outcome": "One saddle was found on the path. Another proposed path has a saddle 0.84 eV lower in r²SCAN+rVV10, but was passed over, as its product was poorer or its other stages higher or not found.", "values": [{"quantity": "barrier, from the bound molecule to the highest saddle", "eV": {"r²SCAN+rVV10": 2.71, "HSE06-D3(BJ)": 2.67, "optB88-vdW": 2.53, "rev-vdW-DF2": 2.5, "ωB97M-V": 2.68}, "agreement": "The slab's 5 methods with dispersion span 0.21 eV, or 8% of r²SCAN+rVV10's value."}, {"quantity": "energy of the highest saddle, from the reactants apart", "eV": {"r²SCAN+rVV10": 2.43, "HSE06-D3(BJ)": 2.31, "optB88-vdW": 2.15, "rev-vdW-DF2": 2.25, "ωB97M-V": 2.36}, "agreement": "The slab's 5 methods with dispersion agree on the sign, and span 0.28 eV, or 12% of r²SCAN+rVV10's value."}, {"quantity": "reaction energy with all the products on the surface, from the reactants apart", "eV": {"r²SCAN+rVV10": 1.3, "HSE06-D3(BJ)": 1.15, "optB88-vdW": 1.06, "rev-vdW-DF2": 1.2, "ωB97M-V": 1.09}, "agreement": "The slab's 5 methods with dispersion agree on the sign, and span 0.24 eV, or 18% of r²SCAN+rVV10's value."}], "states": [{"state": "the saddle", "is": "a saddle", "energy_eV": 2.43, "lengths_Å": {"Si81–Ge50": 2.78, "Cl83–Si53": 2.24, "Si81–Cl83": 2.28, "Ge50–Si53": 3.32}, "angles_deg": {"Cl83–Si81–Ge50": 85, "Si53–Ge50–Si81": 80, "Si81–Cl83–Si53": 121, "Ge50–Si53–Cl83": 73}, "imaginary_wavenumber_per_cm": 128, "bonded_neighbours_Å": {"Ge50": "Cl74 2.23, Si42 2.42, Si47 2.43, Si81 2.78", "Si53": "Cl77 2.05, Cl83 2.24, Ge46 2.37, Ge45 2.40", "Si81": "H82 1.47, Cl84 2.02, Cl85 2.06, Cl83 2.28, Ge50 2.78", "Cl83": "Si53 2.24, Si81 2.28"}, "loewdin_charges_e": {"Ge50": -0.01, "Si53": 0.6, "Si81": 0.93, "Cl83": -0.03, "mean of all atoms": 0.04}, "gap_eV": {"r²SCAN+rVV10": 1.39, "HSE06-D3(BJ)": 1.83}, "dipole_e_Å": -0.77}, {"state": "the path's end", "is": "a minimum", "energy_eV": 1.3, "lengths_Å": {"Si81–Ge50": 2.43, "Cl83–Si53": 2.07, "Si81–Cl83": 3.17, "Ge50–Si53": 3.94}, "bonded_neighbours_Å": {"Ge50": "Cl74 2.27, Si81 2.43, Si42 2.43, Si47 2.47", "Si53": "Cl77 2.04, Cl83 2.07, Ge45 2.37, Ge46 2.38", "Si81": "H82 1.48, Cl84 2.03, Cl85 2.04, Ge50 2.43", "Cl83": "Si53 2.07"}, "loewdin_charges_e": {"Ge50": 0.19, "Si53": 0.68, "Si81": 0.83, "Cl83": -0.16, "mean of all atoms": 0.04}, "gap_eV": {"r²SCAN+rVV10": 1.51, "HSE06-D3(BJ)": 1.92}, "dipole_e_Å": -0.78}]}], "rates": {"about": "Rates are by transition-state theory, from each named method's energies on r²SCAN+rVV10's structures, with a value for each temperature. The spread is the range of the methods' logarithms. rev-vdW-DF2 and optB88-vdW are close kin, so their agreement shows little. Gases are ideal, with their translation, rigid rotation, symmetry number and spin. Calculated vibrations are r²SCAN+rVV10's harmonic ones, of the whole molecule and of the surface's light atoms that it engages. A small imaginary one counts as real, and any under 50 cm⁻¹ is raised to that. Estimated vibrations come from a rule of ours, which turns a gas's rigid motions into soft vibrations and is fitted to calculated ones, so their prefactors are only typical ones. On 919 calculated states, most of them outside that fit, it misses the free energy's thermal part by 12% on average (about 13-fold in a rate at 280 °C), and by far more with bulky ligands, so it's shifted to match a like calculated state where there is one. Every site is taken to cover 0.2 nm², to match the calculated one, to ignore its neighbours and to trap each molecule that strikes it while it's empty. Desorption follows from that by detailed balance. “At once” marks a constant over kT/h, about 10¹³ s⁻¹, where this theory fails and no spread is given. A reaction's rate is how fast an unreacted site is converted for good, if that were its only reaction. A product can fall back until its by-product leaves, or until a further step uses it up, which is assumed to take a second. Only the time that a site spends unreacted is counted, so a rate can exceed that step's. The rate includes the wait for a molecule, so it can't exceed the collisions, and methods that all reach that limit may still differ on the barrier. Tunnelling, other conformers and a weakly bound molecule's free gliding are left out, so the spread isn't the whole error. These are single steps on an ideal face, and not rates of growth.", "celsius": [150, 250, 350, 450], "gas_pressure_Pa": 10, "log10_collisions_with_a_site_per_second": [4.3, 4.3, 4.3, 4.2], "the_whole_molecule": {"vibrations": "calculated", "entropy_of_adsorption_J_per_mol_K_at_250_C_and_1_bar": -151, "desorption": {"log10_rate_constant_per_second": {"r²SCAN+rVV10": ["at once", "at once", "at once", "at once"], "rev-vdW-DF2": ["at once", "at once", "at once", "at once"], "optB88-vdW": [12.8, "at once", "at once", "at once"], "HSE06-D3(BJ)": ["at once", "at once", "at once", "at once"], "ωB97M-V": ["at once", "at once", "at once", "at once"]}}, "log10_share_of_sites_taken_if_it_did_not_react": {"r²SCAN+rVV10": [-9.7, -10.1, -10.4, -10.5], "rev-vdW-DF2": [-9.9, -10.3, -10.6, -10.7], "optB88-vdW": [-8.5, -9.1, -9.6, -9.9], "HSE06-D3(BJ)": [-8.6, -9.2, -9.7, -9.9], "ωB97M-V": [-9.1, -9.6, -10.0, -10.2], "spread": [1.4, 1.2, 1.0, 0.8]}}, "reactions": [{"equation": "Cl* + SiHCl₃ → H* + SiCl₄", "vibrations": "calculated", "over_its_transition_state_from_the_bound_molecule": {"log10_prefactor_per_second_at_250_C": 11.6, "arrhenius_activation_energy_eV_at_250_C": {"r²SCAN+rVV10": 1.7, "rev-vdW-DF2": 1.62, "optB88-vdW": 1.63, "HSE06-D3(BJ)": 1.71, "ωB97M-V": 1.89}, "log10_rate_constant_per_second": {"r²SCAN+rVV10": [-8.7, -4.8, -2.2, -0.3], "rev-vdW-DF2": [-7.7, -4.0, -1.5, 0.3], "optB88-vdW": [-7.9, -4.1, -1.6, 0.2], "HSE06-D3(BJ)": [-8.7, -4.9, -2.2, -0.3], "ωB97M-V": [-10.9, -6.6, -3.7, -1.6], "spread": [3.2, 2.6, 2.2, 1.9]}}, "log10_reverse_rate_constant_per_second": {"r²SCAN+rVV10": [-11.7, -7.1, -4.0, -1.8], "rev-vdW-DF2": [-9.8, -5.6, -2.8, -0.7], "optB88-vdW": [-9.6, -5.5, -2.6, -0.6], "HSE06-D3(BJ)": [-11.2, -6.8, -3.7, -1.6], "ωB97M-V": [-14.2, -9.2, -5.8, -3.3], "spread": [4.6, 3.7, 3.2, 2.7]}, "desorption_of_its_by_product": {"log10_rate_constant_per_second": {"r²SCAN+rVV10": ["at once", "at once", "at once", "at once"], "rev-vdW-DF2": ["at once", "at once", "at once", "at once"], "optB88-vdW": [11.5, 12.3, 12.8, "at once"], "HSE06-D3(BJ)": [11.7, 12.4, 12.9, "at once"], "ωB97M-V": [12.4, 13.0, "at once", "at once"]}}, "log10_chance_that_a_colliding_molecule_reacts_before_it_leaves": {"r²SCAN+rVV10": [-22.7, -19.2, -16.8, -15.0], "rev-vdW-DF2": [-21.9, -18.6, -16.3, -14.6], "optB88-vdW": [-20.7, -17.6, -15.4, -13.9], "HSE06-D3(BJ)": [-21.7, -18.4, -16.1, -14.5], "ωB97M-V": [-24.4, -20.5, -17.9, -16.0], "spread": [3.7, 2.9, 2.5, 2.1]}, "log10_rate_per_site_per_second_if_it_were_the_only_reaction": {"r²SCAN+rVV10": [-18.4, -14.9, -12.6, -10.8], "rev-vdW-DF2": [-17.6, -14.3, -12.0, -10.4], "optB88-vdW": [-16.3, -13.3, -11.2, -9.6], "HSE06-D3(BJ)": [-17.4, -14.1, -11.9, -10.2], "ωB97M-V": [-20.0, -16.3, -13.7, -11.8], "spread": [3.7, 3.0, 2.5, 2.2]}}, {"equation": "SiHCl₃ → SiHCl₂* + Cl*, opening one of the face's Si–Ge bonds", "note": "By r²SCAN+rVV10 at 250 °C its product mostly falls back, so its rate rests on the assumed further step, and would be higher if that is quicker.", "vibrations": "calculated and estimated", "over_its_transition_state_from_the_bound_molecule": {"log10_prefactor_per_second_at_250_C": 11.6, "log10_rate_constant_per_second": {"r²SCAN+rVV10": [-20.8, -14.6, -10.4, -7.3], "rev-vdW-DF2": [-18.3, -12.6, -8.7, -5.9], "optB88-vdW": [-18.6, -12.8, -8.9, -6.1], "HSE06-D3(BJ)": [-20.3, -14.2, -10.1, -7.1], "ωB97M-V": [-20.5, -14.4, -10.2, -7.2], "spread": [2.5, 2.0, 1.7, 1.4]}}, "log10_rate_per_site_per_second_if_it_were_the_only_reaction": {"r²SCAN+rVV10": [-30.5, -26.4, -24.3, -22.8], "rev-vdW-DF2": [-28.6, -25.5, -23.5, -22.1], "optB88-vdW": [-27.2, -24.1, -22.3, -21.1], "HSE06-D3(BJ)": [-29.0, -25.0, -23.1, -21.7], "ωB97M-V": [-29.6, -24.6, -22.6, -21.3], "spread": [3.3, 2.3, 2.0, 1.7]}}]}, "run_times": ["placing of the adsorbate's starts, by geometry alone: 3 s on 4 vCPUs (Intel Xeon).", "relaxations with a learned potential, and not DFT, 2 runs (85 atoms): 1 to 17 s each on one shared H100.", "anneals by molecular dynamics, and relaxations with a learned potential, and not DFT, 3 runs (80 to 85 atoms): 29 to 42 s each on one shared H100.", "search for poses with the learned potential PET-MAD-S 1.6.0 and D3 (85 atoms): 613 s on 16 vCPUs (Intel Xeon).", "r²SCAN+rVV10 relaxation, with the learned potential PET-MAD choosing the steps, 11 runs (80 to 85 atoms): 35 to 207 s each on 16 vCPUs (AMD EPYC, Intel Xeon).", "r²SCAN+rVV10 single point, with a search for lower electronic states, 12 runs (80 to 85 atoms): 84 to 323 s each on 16 vCPUs (AMD EPYC, Intel Xeon).", "r²SCAN+rVV10 relaxation of a molecule in the DFT code, with the learned potential PET-MAD choosing the steps, 2 runs (5 atoms): 26 to 33 s each on 8 vCPUs (AMD EPYC, Intel Xeon).", "r²SCAN+rVV10 single point of a molecule in the DFT code, with a search for lower electronic states, 2 runs (5 atoms): 28 to 52 s each on 8 vCPUs (AMD EPYC, Intel Xeon).", "search for the step's paths with the learned potential PET-MAD and D3(BJ), 2 runs (85 atoms): 1,186 to 3,975 s each on 16 vCPUs (AMD EPYC).", "first guesses at the step's saddles with the learned potential PET-MAD and D3(BJ), 2 runs (85 atoms): 238 to 277 s each on 16 vCPUs (AMD EPYC).", "searches for saddles and their ends with a learned potential, and not DFT, 6 runs (85 atoms): 13 to 180 s each on one shared H100.", "turning groups about their bonds, with no energies, 2 runs: 2 s each on 4 vCPUs (AMD EPYC).", "checks of the proposed structures with the learned potential PET-MAD and D3(BJ), 2 runs (85 atoms): 69 to 70 s each on 8 vCPUs (AMD EPYC).", "r²SCAN+rVV10 search for saddles and their ends in the DFT code, with the learned potential PET-MAD choosing the steps, 2 runs (85 atoms): 1,831 to 3,999 s each on 32 vCPUs (Intel Xeon).", "rev-vdW-DF2 single point of a molecule in the DFT code, with a search for lower electronic states, 2 runs (5 atoms): 17 s each on 8 vCPUs (AMD EPYC).", "optB88-vdW single point of a molecule in the DFT code, with a search for lower electronic states, 2 runs (5 atoms): 17 to 18 s each on 8 vCPUs (AMD EPYC).", "HSE06-D3(BJ) single point of a molecule in the DFT code, with a search for lower electronic states, 2 runs (5 atoms): 19 to 20 s each on 8 vCPUs (AMD EPYC).", "ωB97M-V single point of a molecule in the DFT code, with a search for lower electronic states, 2 runs (5 atoms): 89 to 201 s each on 8 vCPUs (Intel Xeon).", "rev-vdW-DF2 single point, with a search for lower electronic states, 2 runs (80 to 85 atoms): 57 to 134 s each on 16 vCPUs (AMD EPYC, Intel Xeon).", "optB88-vdW single point, with a search for lower electronic states, 2 runs (80 to 85 atoms): 64 to 86 s each on 16 vCPUs (AMD EPYC).", "HSE06-D3(BJ) single point, with a search for lower electronic states, 2 runs (80 to 85 atoms): 371 to 1,801 s each on 16 vCPUs (AMD EPYC, Intel Xeon).", "ωB97M-V single point, with a search for lower electronic states, 2 runs (80 to 85 atoms): 1,975 to 3,762 s each on 16 vCPUs (AMD EPYC, Intel Xeon).", "rev-vdW-DF2 single points on 4 structures in the DFT code, with a search for lower electronic states (85 atoms): 263 s on 16 vCPUs (AMD EPYC).", "optB88-vdW single points on 4 structures in the DFT code, with a search for lower electronic states (85 atoms): 768 s on 16 vCPUs (Intel Xeon).", "HSE06-D3(BJ) single points on 4 structures in the DFT code, with a search for lower electronic states (85 atoms): 2,464 s on 16 vCPUs (Intel Xeon).", "ωB97M-V single points on 4 structures in the DFT code, with a search for lower electronic states (85 atoms): 19,315 s on 16 vCPUs (Intel Xeon).", "rev-vdW-DF2 single points on 3 structures in the DFT code, with a search for lower electronic states (85 atoms): 424 s on 16 vCPUs (Intel Xeon).", "optB88-vdW single points on 3 structures in the DFT code, with a search for lower electronic states (85 atoms): 602 s on 16 vCPUs (Intel Xeon).", "HSE06-D3(BJ) single points on 3 structures in the DFT code, with a search for lower electronic states (85 atoms): 1,895 s on 16 vCPUs (Intel Xeon).", "ωB97M-V single points on 3 structures in the DFT code, with a search for lower electronic states (85 atoms): 16,718 s on 16 vCPUs (Intel Xeon).", "r²SCAN+rVV10 force constants by finite differences in the DFT code, 6 runs (80 to 85 atoms): 93 to 1,851 s each on 16 vCPUs (AMD EPYC, Intel Xeon).", "r²SCAN+rVV10 force constants by finite differences in the DFT code, 2 runs (5 atoms): 114 to 193 s each on 8 vCPUs (AMD EPYC, Intel Xeon).", "single points of a molecule or a capped cluster in HSE06-D3(BJ), ωB97M-V, r²SCAN+rVV10, in a triple-zeta basis, in the DFT code, 7 runs (5 to 19 atoms): 6 to 68 s each on 8 vCPUs (AMD EPYC, Intel Xeon).", "CCSD(T) of a molecule or a capped cluster in a triple-zeta basis, with MP2 in a quadruple-zeta one, in the DFT code, 2 runs (14 atoms): 36 to 77 s each on 16 vCPUs (AMD EPYC, Intel Xeon).", "CCSD(T) of a molecule or a capped cluster in a triple-zeta basis, with MP2 in a quadruple-zeta one, in the DFT code, 2 runs (5 atoms): 11 to 39 s each on 8 vCPUs (AMD EPYC, Intel Xeon).", "CCSD(T) of a molecule or a capped cluster in a triple-zeta basis, with MP2 in a quadruple-zeta one, in the DFT code, 3 runs (19 atoms): 171 to 368 s each on 32 vCPUs (Intel Xeon)."]}